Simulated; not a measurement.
{"material": "amorphous Y₂O₃", "defect": "interstitial N", "method": "These results are calculated by density functional theory, in the hybrid HSE06 unless a key names another functional. The film is modelled by 6 periodic cells, with no surface, which were chosen from 12 for a low energy and a wide gap. First the learned potential PET-MAD-S 1.6 quenched them from the melt at about 600 K/ps, with springs to keep hot anions from pairing. r²SCAN then aged each by keeping whichever of over 100 local disturbances lowered it, and r²SCAN+rVV10 relaxed it to zero stress. Plain r²SCAN then relaxed its atoms once more. Each site is a random hollow of a cell. The film only relaxes about the defect, and isn't melted or annealed with it, so an impurity that was there during growth may be bonded otherwise. The search can move the defect by a bond or more, and to another place at each charge. Our plane-wave PAW DFT code relaxed each charge at fixed volume and spin, first in r²SCAN (500 eV) from distorted starts and from the neighbouring charges' structures, and then in HSE06 (450 eV) from the best of those, at the k-point (¼, ¼, ¼), with Γ too for the band edges. Spin–orbit coupling and zero-point motion are left out. Charged cells have Kumagai and Oba's correction, and vertical levels that of Gake et al., both in our own code, with the film's dielectric constants from perturbation theory in r²SCAN, at Γ in one to three of its cells.", "known_error": "In our tests, mostly on vacancies, H and main-group guests in oxides and nitrides, a site's thermodynamic level in HSE06 moved by 0.05 eV in VASP at the same structures (root mean square), by 0.2 in a cell four times as large, and by 0.2 with 60% more starts, which moved a mean of six sites by 0.1. Most hardly moved, and a few by 1 eV or more. Those starts moved HSE06's vertical levels by 0.4 eV, and formation energies in both HSE06 and r²SCAN by 0.2, apart from two sites in Si₃N₄. Where we compared them, HSE06's gaps of such cells lay from about 1.5 eV under measured ones (SiO₂ and AlN) to about 1 over (Nb₂O₅), so whether a level near an edge is in a real film's gap isn't settled.", "check_against_measurements": "In HSE06, eleven vertical levels in amorphous oxides were 0.9 eV from measured absorption, photoemission and detrapping energies (root mean square), which misses our bar of 0.6, though an absorption also has the attraction that these leave out. The error in a change was 1.2 eV, against 2.1 for predicting none. HSE06's thermodynamic levels in two silicate glasses failed against redox potentials in melts: under 80% of pairs were in order, and changes were worse than predicting none. A melt compensates each charge and these cells don't, and the errors follow the defect's charge, by about 1 eV for each unit.", "definitions": "A level is the Fermi level at which two relaxed charges are equal in energy, whatever barrier lies between them. A vertical level keeps the atoms of its first charge, and has no attraction between electron and hole. Each method's edges are its own highest filled and lowest empty levels of the same cell with nothing added. They can be tail states, and they and the film's own traps can lie on the miscoordinated atoms that a fast quench leaves. U is the level at which a charge gains an electron less that at which it loses one. It is given only at sites where every carrier is on or beside the defect, so its mean needn't be the difference of the mean levels. A carrier counts as spread if under about half of it lies in a sphere of 15 atoms' volume. So small a cell can't hold a shallow, hydrogen-like state. A state with no unpaired electron is spin-restricted. Each method has its own state of each charge, which is the lowest that it found, except that one with a spread carrier has to be 0.7 eV lower to count, and one with a carrier trapped elsewhere 0.5 eV. Charges that weren't tried can be lower, as the film itself can trap further carriers. A bond is any contact within 0.45 Å of the covalent radii's sum that no third atom bridges at over 80°. Formation energies have the Fermi level at the method's own valence edge, and exchange atoms with N₂ molecules. They leave out what the glass itself gained, where undoing the defect shows a gain. An atom's spin or share is that in its Voronoi cell.", "charges_tried": ["+1", "0", "−1", "−2", "−3"], "site": "2 of 6", "place_angstrom": [0.34, 10.38, 4.68], "the_host_cells_atoms_by_number_of_bonds_in_r2scan": {"O": {"3": 4, "4": 47, "5": 11, "6": 1}, "Y": {"5": 3, "6": 27, "7": 12}}, "structure_before_relaxing_made_from_the_r2scan_host": {"lattice_angstrom": [[11.455, 0.092, 0.089], [0.092, 11.572, -0.126], [0.09, -0.124, 11.455]], "positions_angstrom": {"O1": [4.15, 7.59, 1.45], "O2": [3.32, 0.15, 6.39], "O3": [8.5, 4.75, 6.51], "O4": [3.83, 10.41, 1.2], "O5": [8.92, -0.12, 9.25], "O6": [6.04, 8.79, 7.03], "O7": [9.26, 0.54, 0.74], "O8": [3.21, 8.21, 4.24], "O9": [7.37, 13.41, 3.68], "O10": [1.26, 9.61, 11.35], "O11": [6.5, 11.57, 6.21], "O12": [5.16, 11.05, 3.72], "O13": [8.3, 5.73, 9.24], "O14": [3.01, 2.7, 5.67], "O15": [9.29, 10.28, 6.3], "O16": [1.17, 6.9, 1.52], "O17": [6.45, 7.54, 3.89], "O18": [9.6, 9.3, 11.13], "O19": [0.4, 8.62, 5.49], "O20": [8.01, 2.88, 9.54], "O21": [9.29, 7.41, 6.0], "O22": [3.98, 9.68, 9.86], "O23": [5.86, 2.96, 6.08], "O24": [5.26, 3.22, 8.71], "O25": [3.63, 4.9, 2.21], "O26": [6.92, 2.19, 1.05], "O27": [11.32, 3.53, 6.54], "O28": [2.97, 9.13, 7.36], "O29": [8.6, 8.38, 8.49], "O30": [8.04, 9.95, 3.77], "O31": [5.69, 5.8, 7.68], "O32": [11.65, 6.33, 7.05], "O33": [6.07, 7.44, 9.97], "O34": [3.59, 5.32, 4.93], "O35": [9.76, 6.69, 3.42], "O36": [2.46, 3.6, 8.33], "O37": [0.7, 0.8, 0.2], "O38": [7.3, 8.3, 1.05], "O39": [4.67, 4.47, 11.12], "O40": [4.44, 2.32, 3.11], "O41": [-0.59, 4.27, 9.55], "O42": [10.25, 3.59, 0.99], "O43": [6.17, 0.18, 9.04], "O44": [7.22, 5.12, 11.94], "O45": [0.8, 5.19, 4.1], "O46": [1.7, 10.59, 3.31], "O47": [2.89, 6.92, 9.91], "O48": [2.9, 0.8, 9.14], "O49": [0.15, 7.43, 9.55], "O50": [6.61, 10.89, 0.46], "O51": [6.46, 4.93, 3.2], "O52": [9.55, 3.8, 3.85], "O53": [9.9, 0.8, 3.59], "O54": [0.5, 0.48, 5.97], "O55": [8.9, 1.73, 6.65], "O56": [0.16, 10.06, 8.44], "O57": [1.88, 4.11, 11.0], "O58": [9.65, 6.49, 0.62], "O59": [10.59, 9.57, 2.28], "O60": [4.03, 1.57, 0.29], "O61": [0.95, 2.18, 3.07], "O62": [2.92, 6.2, 7.37], "O63": [-0.2, 1.56, 8.88], "Y64": [9.75, 3.48, 7.99], "Y65": [6.03, 9.42, 4.78], "Y66": [4.6, 6.49, 3.45], "Y67": [7.4, 3.78, 4.8], "Y68": [0.33, 2.67, 10.79], "Y69": [7.76, 6.56, 2.3], "Y70": [6.23, 4.97, 9.73], "Y71": [1.9, -1.37, 5.56], "Y72": [1.86, 8.81, 9.34], "Y73": [5.47, 3.79, 1.54], "Y74": [1.27, 5.49, 8.82], "Y75": [7.63, 10.21, 7.83], "Y76": [5.14, 0.53, 1.92], "Y77": [10.67, 8.26, 7.6], "Y78": [8.28, 7.58, 10.51], "Y79": [7.5, 0.82, 10.76], "Y80": [4.35, 10.89, 8.0], "Y81": [6.79, 1.95, 7.79], "Y82": [10.51, 11.75, 7.42], "Y83": [4.1, 4.32, 6.89], "Y84": [-0.35, 5.28, 2.22], "Y85": [9.95, 8.81, 4.38], "Y86": [8.99, 4.65, -0.48], "Y87": [1.83, 1.78, 7.3], "Y88": [1.93, 6.74, 5.53], "Y89": [11.24, 8.05, 11.92], "Y90": [11.06, 2.31, 4.8], "Y91": [4.47, 7.55, 8.27], "Y92": [2.95, 5.94, 0.39], "Y93": [11.67, 0.2, 2.39], "Y94": [2.51, 8.91, 2.22], "Y95": [10.78, 11.05, 10.46], "Y96": [3.64, 2.83, 10.08], "Y97": [8.29, 11.86, 4.87], "Y98": [7.64, 6.74, 7.28], "Y99": [2.63, 3.6, 3.69], "Y100": [5.28, 8.99, 0.15], "Y101": [8.83, 2.24, 2.2], "Y102": [10.34, 5.51, 5.44], "Y103": [4.73, 1.3, 5.06], "Y104": [2.81, -0.21, 11.18], "Y105": [8.48, 10.14, 1.53], "N106": [0.34, 10.38, 4.68]}}, "gap_in_hse06_ev": 5.22, "gap_in_r2scan_ev": 4.22, "levels": [{"charges": "+1/0", "above_valence_edge_in_hse06_ev": 1.79, "below_conduction_edge_in_hse06_ev": 3.43, "above_valence_edge_in_r2scan_ev": 1.16}, {"charges": "0/−1", "above_valence_edge_in_hse06_ev": 2.53, "below_conduction_edge_in_hse06_ev": 2.69, "above_valence_edge_in_r2scan_ev": 1.76}, {"charges": "−1/−2", "above_valence_edge_in_hse06_ev": 3.48, "below_conduction_edge_in_hse06_ev": 1.74, "above_valence_edge_in_r2scan_ev": 2.41}, {"charges": "−2/−3", "above_valence_edge_in_hse06_ev": 2.84, "below_conduction_edge_in_hse06_ev": 2.38, "above_valence_edge_in_r2scan_ev": 2.11}, {"charges": "−1/−3", "above_valence_edge_in_hse06_ev": 3.16, "below_conduction_edge_in_hse06_ev": 2.06, "above_valence_edge_in_r2scan_ev": 2.26}], "vertical_levels": [{"from_charge": "+1", "to_charge": "0", "above_valence_edge_in_hse06_ev": 3.6, "below_conduction_edge_in_hse06_ev": 1.62}, {"from_charge": "0", "to_charge": "+1", "above_valence_edge_in_hse06_ev": 0.25, "below_conduction_edge_in_hse06_ev": 4.98}, {"from_charge": "0", "to_charge": "−1", "above_valence_edge_in_hse06_ev": 3.88, "below_conduction_edge_in_hse06_ev": 1.34}, {"from_charge": "−1", "to_charge": "0", "above_valence_edge_in_hse06_ev": 1.14, "below_conduction_edge_in_hse06_ev": 4.08}, {"from_charge": "−2", "to_charge": "−1", "above_valence_edge_in_hse06_ev": 0.82, "below_conduction_edge_in_hse06_ev": 4.4}, {"from_charge": "−2", "to_charge": "−3", "above_valence_edge_in_hse06_ev": 4.18, "below_conduction_edge_in_hse06_ev": 1.05}, {"from_charge": "−3", "to_charge": "−2", "above_valence_edge_in_hse06_ev": 1.47, "below_conduction_edge_in_hse06_ev": 3.75}], "u_by_charge_in_hse06_ev": {"0": 0.74, "−1": 0.95, "−2": -0.64}, "states_in_hse06": [{"charge": "+1", "unpaired_electrons": 2, "carriers": "on or beside the defect", "lowest_of_the_charges_tried_at_fermi_levels": "below 1.79 eV", "formation_energy_in_hse06_ev": 1.49, "formation_energy_in_r2scan_ev": 2.02, "correction_included_in_hse06_ev": 0.17, "bonds_of_the_added_N": "O at 1.24, Y at 2.50, Y at 2.63 Å", "new_bonds_between_anions": ["O19–N106 at 1.24 Å"], "atoms_with_most_spin": [{"atom": "N106", "spin": 1.24}, {"atom": "O19", "spin": 0.59, "from_the_added_atom_angstrom": 1.2, "bonds": "N at 1.24, Y at 2.41, Y at 2.46 Å"}], "other_minima": [{"uncorrected_energy_over_this_in_hse06_ev": 0.12, "unpaired_electrons": 0}], "unpaired_electrons_tried_in_either_method": [0, 2], "starts": {"HSE06": 3, "r²SCAN": 26}, "largest_force_ev_per_angstrom": 0.037, "relaxed_positions_of_atoms_that_moved_over_0.15_angstrom": {"O2": [3.4, 0.37, 6.59], "O4": [3.7, 10.32, 1.25], "O12": [4.62, 10.97, 4.01], "O19": [0.39, 8.15, 4.57], "O20": [8.14, 2.77, 9.42], "O26": [7.34, 2.74, 0.72], "O28": [3.04, 9.27, 7.35], "O30": [7.79, 10.05, 3.72], "O32": [11.74, 6.45, 7.01], "O35": [9.62, 6.63, 3.45], "O44": [7.22, 5.47, 11.73], "O48": [2.83, 0.86, 9.28], "O50": [6.49, 11.06, 0.61], "O59": [10.37, 9.5, 2.32], "O61": [1.0, 2.05, 3.14], "Y70": [6.12, 5.13, 9.76], "Y71": [2.32, -1.12, 5.46], "Y73": [5.43, 3.63, 1.57], "Y76": [4.88, 0.34, 2.1], "Y77": [10.59, 8.2, 7.79], "Y80": [4.32, 11.0, 8.18], "Y85": [9.51, 8.74, 4.31], "Y86": [8.84, 4.49, -0.47], "Y88": [2.07, 6.61, 5.48], "Y94": [2.46, 8.77, 2.3], "N106": [0.48, 8.88, 5.58]}}, {"charge": "0", "unpaired_electrons": 1, "carriers": "on or beside the defect", "lowest_of_the_charges_tried_at_fermi_levels": "above 1.79 eV and below 2.53 eV", "formation_energy_in_hse06_ev": 3.28, "formation_energy_in_r2scan_ev": 3.18, "bonds_of_the_added_N": "O at 1.35, Y at 2.37, Y at 2.39, Y at 2.46, Y at 2.67 Å", "new_bonds_between_anions": ["O19–N106 at 1.35 Å"], "atoms_with_most_spin": [{"atom": "N106", "spin": 0.65}, {"atom": "O19", "spin": 0.27, "from_the_added_atom_angstrom": 1.3, "bonds": "N at 1.35, Y at 2.35, Y at 2.35, Y at 2.70 Å"}], "other_minima": [{"uncorrected_energy_over_this_in_hse06_ev": 0.16, "unpaired_electrons": 1}], "unpaired_electrons_tried_in_either_method": [1, 3], "starts": {"HSE06": 2, "r²SCAN": 24}, "largest_force_ev_per_angstrom": 0.012, "relaxed_positions_of_atoms_that_moved_over_0.15_angstrom": {"O3": [8.71, 4.77, 6.47], "O6": [5.84, 9.04, 7.12], "O8": [3.53, 8.41, 4.32], "O19": [0.49, 7.68, 4.49], "O23": [5.95, 3.07, 6.1], "O28": [2.88, 9.03, 7.29], "O32": [11.87, 6.52, 7.09], "O34": [3.51, 5.48, 5.02], "O35": [9.63, 6.59, 3.43], "O45": [0.61, 4.61, 3.91], "O52": [9.49, 3.75, 3.7], "O61": [1.13, 1.93, 3.12], "O62": [3.09, 6.2, 7.6], "Y65": [5.87, 9.44, 4.77], "Y71": [2.0, -1.12, 5.52], "Y84": [-0.48, 5.22, 2.18], "Y85": [9.82, 8.74, 4.34], "Y88": [2.3, 7.17, 5.89], "Y90": [11.13, 2.48, 4.66], "Y91": [4.56, 7.6, 8.43], "Y98": [7.76, 6.62, 7.28], "Y102": [10.62, 5.6, 5.49], "Y103": [4.87, 1.39, 5.05], "N106": [0.45, 8.7, 5.36]}}, {"charge": "−1", "unpaired_electrons": 0, "carriers": "on or beside the defect", "lowest_of_the_charges_tried_at_fermi_levels": "above 2.53 eV and below 3.16 eV", "formation_energy_in_hse06_ev": 5.81, "formation_energy_in_r2scan_ev": 4.94, "correction_included_in_hse06_ev": 0.03, "bonds_of_the_added_N": "O at 1.50, Y at 2.31, Y at 2.32, Y at 2.39, Y at 2.43 Å", "new_bonds_between_anions": ["O19–N106 at 1.50 Å"], "other_minima": [{"uncorrected_energy_over_this_in_hse06_ev": 0.21, "unpaired_electrons": 0}], "unpaired_electrons_tried_in_either_method": [0, 2], "starts": {"HSE06": 2, "r²SCAN": 30}, "largest_force_ev_per_angstrom": 0.031, "relaxed_positions_of_atoms_that_moved_over_0.15_angstrom": {"O3": [8.72, 4.78, 6.46], "O6": [5.86, 9.03, 7.1], "O8": [3.51, 8.41, 4.31], "O19": [0.47, 7.62, 4.57], "O32": [11.83, 6.42, 7.15], "O34": [3.48, 5.48, 5.02], "O45": [0.61, 4.58, 3.88], "O47": [2.88, 6.96, 10.06], "O52": [9.48, 3.75, 3.68], "O61": [1.13, 1.93, 3.1], "O62": [3.08, 6.19, 7.61], "Y71": [1.92, -1.15, 5.48], "Y84": [-0.49, 5.21, 2.17], "Y88": [2.24, 7.2, 5.91], "Y90": [11.13, 2.49, 4.65], "Y91": [4.56, 7.59, 8.42], "Y98": [7.78, 6.63, 7.28], "Y102": [10.65, 5.65, 5.46], "N106": [0.45, 8.74, 5.57]}}, {"charge": "−2", "unpaired_electrons": 1, "carriers": "on or beside the defect", "formation_energy_in_hse06_ev": 9.29, "formation_energy_in_r2scan_ev": 7.35, "correction_included_in_hse06_ev": 0.19, "bonds_of_the_added_N": "Y at 2.37, Y at 2.40, Y at 2.40, Y at 2.48 Å", "atoms_with_most_spin": [{"atom": "N106", "spin": 0.85}], "other_minima": [{"uncorrected_energy_over_this_in_hse06_ev": 0.1, "unpaired_electrons": 1}], "unpaired_electrons_tried_in_either_method": [1], "starts": {"HSE06": 2, "r²SCAN": 26}, "largest_force_ev_per_angstrom": 0.041, "relaxed_positions_of_atoms_that_moved_over_0.15_angstrom": {"O1": [4.26, 7.51, 1.62], "O2": [3.05, 0.43, 6.8], "O3": [8.66, 4.8, 6.32], "O4": [3.66, 10.33, 1.55], "O5": [8.74, -0.1, 9.22], "O6": [6.23, 8.51, 6.78], "O7": [9.0, 0.44, 0.7], "O8": [3.67, 8.2, 4.37], "O9": [7.24, 13.44, 3.38], "O10": [1.02, 9.77, 11.55], "O11": [6.32, 11.62, 6.18], "O12": [4.19, 11.04, 4.21], "O13": [8.38, 5.73, 9.09], "O14": [2.95, 2.85, 5.84], "O15": [8.95, 10.4, 6.24], "O16": [1.28, 6.94, 1.39], "O17": [6.59, 7.59, 3.86], "O19": [0.77, 6.82, 4.29], "O20": [7.94, 2.93, 9.3], "O21": [9.67, 7.39, 5.97], "O22": [3.67, 10.22, 10.31], "O24": [5.17, 3.05, 8.7], "O26": [7.32, 2.8, 0.61], "O28": [3.33, 9.21, 7.8], "O29": [8.71, 8.33, 8.39], "O30": [6.91, 10.57, 3.37], "O31": [5.84, 5.76, 7.86], "O32": [11.85, 6.31, 7.13], "O33": [6.28, 8.58, 9.68], "O34": [3.63, 5.42, 5.07], "O35": [9.77, 6.42, 3.35], "O37": [0.39, 0.9, 0.4], "O38": [7.14, 8.35, 0.97], "O39": [4.83, 4.43, 11.17], "O40": [4.37, 2.23, 3.32], "O43": [6.03, 0.2, 9.05], "O44": [7.33, 5.63, 11.55], "O45": [0.65, 4.02, 3.62], "O46": [0.99, 9.72, 3.39], "O47": [3.59, 7.46, 10.34], "O48": [2.49, 1.08, 9.64], "O49": [0.45, 7.39, 9.7], "O50": [6.35, 11.07, 0.55], "O51": [6.57, 4.9, 3.06], "O52": [9.47, 3.53, 3.81], "O53": [9.79, 0.69, 3.52], "O54": [0.35, 0.66, 6.07], "O55": [8.76, 1.77, 6.54], "O56": [0.1, 10.05, 8.6], "O59": [10.08, 9.35, 2.33], "O60": [4.18, 1.7, 0.58], "O61": [1.21, 0.89, 3.49], "O62": [3.06, 6.29, 7.72], "O63": [-0.38, 1.56, 8.83], "Y65": [5.65, 9.36, 4.8], "Y66": [4.82, 6.39, 3.51], "Y70": [6.44, 4.64, 9.65], "Y71": [1.84, -0.64, 5.13], "Y72": [2.0, 8.94, 9.59], "Y73": [5.41, 3.48, 1.64], "Y75": [7.43, 10.04, 7.91], "Y76": [5.06, 0.23, 2.44], "Y77": [10.8, 8.19, 7.73], "Y78": [8.12, 7.61, 10.44], "Y79": [7.33, 0.85, 10.79], "Y80": [4.06, 11.21, 8.43], "Y82": [10.37, 11.61, 7.36], "Y83": [4.13, 4.4, 7.04], "Y84": [-0.21, 5.29, 2.08], "Y85": [10.7, 8.45, 4.29], "Y87": [1.55, 1.99, 7.42], "Y88": [2.21, 7.22, 5.87], "Y90": [11.14, 2.24, 4.61], "Y91": [4.74, 7.63, 8.35], "Y92": [3.16, 5.97, 0.43], "Y93": [11.36, -0.28, 2.36], "Y94": [2.56, 8.6, 2.47], "Y95": [10.61, 11.08, 10.46], "Y97": [8.12, 11.83, 4.77], "Y98": [7.84, 6.73, 7.1], "Y99": [2.77, 3.72, 3.87], "Y100": [5.05, 9.08, 0.12], "Y102": [10.7, 5.45, 5.36], "Y103": [4.53, 1.37, 5.38], "Y104": [2.62, 0.05, 11.71], "Y105": [8.17, 10.14, 1.51], "N106": [0.75, 9.11, 6.03]}}, {"charge": "−3", "unpaired_electrons": 0, "lowest_of_the_charges_tried_at_fermi_levels": "above 3.16 eV", "formation_energy_in_hse06_ev": 12.13, "formation_energy_in_r2scan_ev": 9.46, "correction_included_in_hse06_ev": 0.58, "bonds_of_the_added_N": "Y at 2.19, Y at 2.22, Y at 2.25, Y at 2.28 Å", "other_minima": [{"uncorrected_energy_over_this_in_hse06_ev": 0.06, "unpaired_electrons": 0}], "unpaired_electrons_tried_in_either_method": [0], "starts": {"HSE06": 2, "r²SCAN": 15}, "largest_force_ev_per_angstrom": 0.03, "relaxed_positions_of_atoms_that_moved_over_0.15_angstrom": {"O1": [4.26, 7.52, 1.61], "O2": [3.15, 0.45, 6.86], "O3": [8.59, 4.75, 6.35], "O4": [3.77, 10.37, 1.53], "O6": [6.3, 8.51, 6.77], "O7": [9.06, 0.48, 0.72], "O8": [3.57, 8.17, 4.39], "O9": [7.26, 13.36, 3.38], "O10": [1.15, 9.78, 11.58], "O12": [4.3, 10.95, 4.26], "O13": [8.39, 5.76, 9.1], "O15": [9.06, 10.36, 6.22], "O16": [1.34, 7.02, 1.36], "O19": [0.55, 6.79, 4.07], "O20": [7.96, 2.95, 9.32], "O21": [9.63, 7.39, 5.94], "O22": [3.73, 10.24, 10.31], "O24": [5.2, 3.07, 8.66], "O26": [7.36, 2.82, 0.65], "O28": [3.41, 9.36, 7.74], "O29": [8.75, 8.35, 8.4], "O30": [7.02, 10.49, 3.4], "O31": [5.82, 5.78, 7.81], "O32": [11.77, 6.17, 7.09], "O33": [6.3, 8.58, 9.65], "O35": [9.52, 6.16, 3.33], "O37": [0.45, 0.9, 0.34], "O38": [7.18, 8.38, 0.97], "O39": [4.85, 4.47, 11.13], "O40": [4.42, 2.13, 3.26], "O44": [7.33, 5.65, 11.54], "O45": [0.55, 4.12, 3.72], "O46": [1.19, 9.97, 3.5], "O47": [3.63, 7.48, 10.28], "O48": [2.55, 1.11, 9.64], "O49": [0.54, 7.4, 9.66], "O50": [6.45, 11.08, 0.56], "O51": [6.46, 4.85, 3.03], "O52": [9.43, 3.4, 3.93], "O53": [9.86, 0.65, 3.54], "O56": [0.15, 10.08, 8.67], "O57": [1.94, 4.24, 10.95], "O58": [9.81, 6.52, 0.56], "O59": [10.26, 9.38, 2.33], "O60": [4.24, 1.75, 0.48], "O61": [1.24, 1.43, 3.17], "O62": [3.04, 6.32, 7.63], "Y65": [5.69, 9.27, 4.79], "Y66": [4.68, 6.3, 3.48], "Y70": [6.46, 4.67, 9.62], "Y71": [2.03, -1.11, 5.61], "Y72": [2.04, 9.0, 9.53], "Y73": [5.38, 3.45, 1.57], "Y75": [7.49, 10.05, 7.91], "Y76": [5.21, 0.17, 2.49], "Y77": [10.86, 8.15, 7.73], "Y80": [4.17, 11.28, 8.5], "Y82": [10.45, 11.59, 7.36], "Y84": [-0.19, 5.45, 2.17], "Y85": [10.78, 8.62, 4.46], "Y87": [1.59, 1.96, 7.37], "Y88": [2.03, 6.99, 5.72], "Y90": [11.16, 2.23, 4.64], "Y91": [4.73, 7.66, 8.27], "Y92": [3.16, 6.01, 0.38], "Y93": [11.53, -0.14, 2.41], "Y94": [2.59, 8.72, 2.44], "Y98": [7.86, 6.74, 7.11], "Y99": [2.62, 3.44, 3.69], "Y100": [5.11, 9.08, 0.1], "Y102": [10.54, 5.4, 5.3], "Y103": [4.54, 1.31, 5.36], "Y104": [2.7, 0.09, 11.7], "Y105": [8.3, 10.14, 1.52], "N106": [0.76, 8.85, 6.08]}}]}